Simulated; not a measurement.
{"formula": "RhAuSn4", "space_group": "P4/mmm", "property": "Mössbauer parameters", "of": {"nucleus": "197Au"}, "method": {"name": "r²SCAN", "program": "dft", "known_error": "Those of linear gold(I) were 11 to 38% too small, and those of square-planar gold(III) up to 1.9 mm/s off, most of all where the measured one is near zero."}, "notes": ["Spin–orbit coupling is left out, which can move the gradients at and beside Au and Sn. In our tests it moved some heavy elements' by next to nothing, and Bi's in Bi₂Se₃ by over half.", "The line was fitted to shifts from −1.47 to +2.45 mm/s, so one outside that range may be further off.", "The remaining notes are on the crystal's structure and ground state.", "r²SCAN puts grey tin, the reference for Sn, about 0.1 eV per atom too far below white tin, the metal (against the real difference in Mehl et al., arXiv:2010.07168). So a metal's formation energy can be about 0.1 eV too high for each Sn atom, as our fit to measured intermetallics also finds, with a wide scatter. That changes its energy above the hull only where elemental Sn is a competing phase."], "structure": {"cell": {"a": 4.589, "c": 6.568}, "sites": [["Rh", "1a", 0, 0, 0], ["Au", "1d", 0.5, 0.5, 0.5], ["Sn", "4i", 0, 0.5, 0.2372]], "relaxed_in": "r²SCAN", "starting_structure": "a calculated one from the Alexandria database"}, "values": {"sites": {"Au": {"isomer_shift_mm_per_s": null, "quadrupole_splitting_mm_per_s": -0.13, "Vzz_1e21_V_per_m2": -1.22, "asymmetry": 0, "Vzz_axis": "along c"}}}, "ground_state": {"method": "r²SCAN", "program": "dft", "energy_above_hull_meV_per_atom": 24, "magnetic_order": "none"}, "notes_on_the_results": {"notes": ["The parameters are for atoms at rest. Velocities are for the γ ray of 77.3 keV. The splitting has the sign of eQVzz, for the ground level's tabulated quadrupole moment Q of +547 mb (Stone, IAEA, INDC(NDS)-0833, 2021).", "At Au the isomer shift comes out as +3.16 mm/s.", "By Löwdin's projections in the DFT code, Au's d orbitals hold 9.58 electrons, and dxy + dx²−y² − (dxz + dyz)/2 − dz² is +0.02, with z along the axis of Vzz. These counts move charge from anions to cations, so they compare only between sites with like neighbours, and to about 0.03 electron. A positive imbalance makes Vzz more positive, but uneven p orbitals, which aren't counted, often outweigh it.", "The isomer shift is against a source in Pt, from the density at the nucleus by a straight line that is fitted to the measured shifts of 12 sites. It misses those by nearly a fifth of their range, so the shift isn't given as a value."]}, "run_times": {"this_property": ["r²SCAN single point with electric field gradients (6 atoms, 2,916 k-points): 45 s on 4 vCPUs (Intel Xeon).", "r²SCAN single point with electric field gradients on a coarser k-mesh as a check (6 atoms, 1,372 k-points): 29 s on 4 vCPUs (Intel Xeon).", "r²SCAN single point (6 atoms, 640 k-points): 20 s on 4 vCPUs (AMD EPYC).", "Together these used 6.3 vCPU-minutes."]}}